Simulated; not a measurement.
{"formula": "HgZnSe2", "space_group": "Pna2_1", "property": "lattice thermal conductivity", "of": {"temperature_K": 300}, "method": {"name": "the phonons' Boltzmann equation with three-phonon, four-phonon and isotope scattering, and wave-like tunnelling between branches, on forces from r²SCAN+rVV10", "program": "The DFT code, phono3py 4.13 and FourPhonon 1.3, with our own scripts for the force constants", "known_error": "In our test of r²SCAN near 300 K on 7 crystals with such strongly damped phonons, it was typically a factor of 1.4 from the measured value, and mostly too low."}, "notes": ["Hg and Zn are ordered here on sites with like surroundings, over which a real sample may mix them at random. The conductivity is the ordered model's. Scattering by disorder is left out, so the disordered alloy's may be several times lower, above all where it mixes unlike masses.", "The conductivity is a mean over directions, for the perfect lattice as it is at 0 K, whether or not that survives to this temperature.", "The force constants were fitted to the forces in 86 randomly displaced supercells, with Born charges found by perturbation theory with r²SCAN.", "The strongest bonds set the cubic forces' share, which says little of a loosely held atom.", "The carriers' medians are weighted by the heat that each mode carries, and that of the free path needn't be the product of the other two. These medians follow whichever modes still carry the heat, so more scattering can raise them.", "Branches are counted from the lowest at each wavevector.", "The phonons' mesh has 441 wavevectors, and a listed mode's share of the heat is that of all its equivalent wavevectors together. The modes nearest Γ also stand for the longer waves that the mesh misses, so their shares, and those of the lowest frequencies, depend on the mesh. The four-phonon rates are sampled at random, so the lifetime and share of a mode that is scattered mostly that way can be far off.", "Tunnelling between branches is in the conductivity, and is left out of the shares of the heat and of the medians.", "An element's sites are numbered in the order in which the structure lists them.", "Wavevectors q are in the reciprocal axes of the conventional cell.", "The values leave out spin–orbit coupling.", "The remaining notes are on the crystal's structure and ground state.", "Without spin–orbit coupling, a narrow gap in r²SCAN+rVV10 of a compound of Sb, Te, Hg or Tl can be too wide as well as too narrow."], "caution": "Some of these results are doubtful; see the notes after them.", "values": {"conductivity_W_per_m_K": 0.76, "conductivity_by_axis_W_per_m_K": {"a": 0.71, "b": 0.79, "c": 0.79}, "isotopically_pure_conductivity_W_per_m_K": 0.77, "conductivity_in_100_nm_grains_W_per_m_K": 0.59, "conductivity_by_axis_within_one_100_nm_grain_W_per_m_K": {"a": 0.56, "b": 0.59, "c": 0.61}, "frequency_below_which_heat_is_carried_in_100_nm_grains_cm-1": {"50%": 43, "90%": 100}, "percent_of_heat_by_the_lowest_three_branches_in_100_nm_grains": 35, "lattice_thermal_diffusivity_mm2_per_s": 0.49, "isochoric_heat_capacity_MJ_per_m3_K": 1.56, "heat_carriers": {"median_free_path_nm": 13, "median_speed_km_per_s": 1.4, "median_lifetime_ps": 8.1, "percent_of_heat_capacity_that_carries_half_the_heat": 0.63}, "frequency_below_which_heat_is_carried_cm-1": {"50%": 24, "90%": 96}, "percent_of_heat_by_frequency_cm-1": {"0 to 20": 45, "20 to 40": 14, "40 to 60": 7, "60 to 80": 11, "80 to 100": 15, "100 to 120": 5, "over 120": 3}, "percent_of_heat_by_branch": {"1": 23, "2": 21, "3": 6, "4": 0, "5": 1, "6": 1, "7 to 48": 47}, "modes_that_carry_the_most_heat": [{"branch": 2, "at": "q = (0, 1/7, 0)", "equivalent_wavevectors": 2, "frequency_cm-1": 9, "speed_km_per_s": 1.5, "lifetime_ps": 130, "percent_of_heat": 3.9}, {"branch": 3, "at": "q = (0, 1/7, 0)", "equivalent_wavevectors": 2, "frequency_cm-1": 20, "speed_km_per_s": 3.3, "lifetime_ps": 26, "percent_of_heat": 3.5}, {"branch": 1, "at": "q = (0, 1/7, 0)", "equivalent_wavevectors": 2, "frequency_cm-1": 9, "speed_km_per_s": 1.5, "lifetime_ps": 120, "percent_of_heat": 3.2}, {"branch": 2, "at": "q = (0, 0, 1/9)", "equivalent_wavevectors": 2, "frequency_cm-1": 8, "speed_km_per_s": 1.4, "lifetime_ps": 130, "percent_of_heat": 3.0}, {"branch": 1, "at": "q = (0, 1/7, 1/9)", "equivalent_wavevectors": 4, "frequency_cm-1": 11, "speed_km_per_s": 1.4, "lifetime_ps": 68, "percent_of_heat": 3.0}, {"branch": 1, "at": "q = (1/7, 0, 1/9)", "equivalent_wavevectors": 4, "frequency_cm-1": 13, "speed_km_per_s": 1.3, "lifetime_ps": 69, "percent_of_heat": 2.9}, {"branch": 1, "at": "q = (1/7, 0, 0)", "equivalent_wavevectors": 2, "frequency_cm-1": 10, "speed_km_per_s": 1.4, "lifetime_ps": 92, "percent_of_heat": 2.9}, {"branch": 2, "at": "q = (1/7, 0, 0)", "equivalent_wavevectors": 2, "frequency_cm-1": 11, "speed_km_per_s": 1.4, "lifetime_ps": 85, "percent_of_heat": 2.5}], "heat_capacity_weighted_anharmonic_linewidth_percent_of_frequency": 5.3, "cubic_forces_at_classical_thermal_displacements_percent_of_harmonic": 25, "four_phonon_percent_of_heat_carrying_phonons_scattering": 28, "tunnelling_percent_of_conductivity": 15}, "structure": {"cell": {"a": 7.162, "b": 8.323, "c": 6.83}, "sites": [["Hg", "4a", 0.0875, 0.1241, 0], ["Zn", "4a", 0.0788, 0.6255, 0.0027], ["Se", "4a", 0.0678, 0.6113, 0.6452], ["Se", "4a", 0.0963, 0.1387, 0.6113]], "relaxed_in": "r²SCAN+rVV10", "starting_structure": "a calculated one from the Alexandria database"}, "ground_state": {"method": "r²SCAN+rVV10", "program": "dft", "energy_above_hull_meV_per_atom": 20, "magnetic_order": "none"}, "notes_on_the_results": {"notes": ["The conductivity would be 48% higher without four-phonon scattering, and unchanged in the relaxation-time approximation.", "Our own correction for the longest sound waves, which phono3py's mesh samples poorly, gives 13% of the conductivity.", "The grains' walls are taken to scatter every phonon. The conductivity in grains includes 0.12 W/(m K) of tunnelling, which was calculated again with the walls' scattering added to the modes' widths. The values by axis within one grain include tunnelling.", "Tunnelling isn't calculated again for the mean values without four-phonon scattering and with one isotope of each element, but is held at 0.12 W/(m K).", "By the fitted force constants, the lowest optical mode at Γ is 24 cm⁻¹, moving the atoms mostly along a, with 80% of its kinetic energy on Hg and 18% on Se (15% on Se1); and the lowest mode of the waves that double the cell, at q = (1/2, 0, 0), is 19 cm⁻¹, with 77% of its kinetic energy on Hg and 19% on Se (11% on Se2). Under 40 cm⁻¹ the fit can be off by tens of cm⁻¹, and can hide a weak instability. A mode can be low because its atoms are heavy, so these shares needn't show which atom is held most loosely.", "At 300 K its phonons are strongly damped. Heat then also shifts their frequencies, which is left out, and can change the value by a third or more.", "A separate calculation of its harmonic spectrum, by frozen waves, found no imaginary mode at its own wavevectors."]}, "run_times": {"this_property": ["Drawing of randomly displaced supercells: 2 s on 4 vCPUs (AMD EPYC).", "r²SCAN+rVV10 single point, 90 runs: from 14 s (48 atoms, 6 k-points) to 83 s (80 atoms, 12 k-points) on 16 vCPUs, summing to 44 min.", "r²SCAN DFPT permittivity and Born charges with their ground state (16 atoms, 96 k-points, further k-points of its own for the field's response): 4.8 min on 16 vCPUs (Intel Xeon).", "phono3py and FourPhonon, phonon Boltzmann transport with three-phonon scattering and randomly sampled four-phonon processes, after a fit of force constants to given forces (16 atoms, 441 three-phonon q-points): 2.7 min on 16 vCPUs (Intel Xeon).", "Together these used 14 vCPU-hours."]}}